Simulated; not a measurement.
{"property": "how strain changes a hop's barrier", "host": "zircon-type HfSiO4", "formula": "HfSiO4", "defect": "an interstitial In", "symbol": "In_i", "method": "Plane-wave PAW DFT, in a supercell of 180 sites with one k-point away from Γ, Gaussian smearing of 0.01 eV and no symmetry, at 0 K and without vibrations, dispersion or spin–orbit coupling. The starts are the lowest form and the highest saddle of the lowest path for long-range travel that a search with elastic bands had found in r²SCAN, without strain and with an older build. r²SCAN relaxed the atoms to 0.005 eV/Å without strain, and to 0.01 at each strain of the series. The saddle, to twice those forces, came from a minimum-mode search that tested its curvature and order once but not its ends, and was mostly followed by relaxations across that mode and our own Newton steps along it. HSE06 and PBEsol each moved the atoms again, without strain. Each method has its own lattice and elastic constants, and its cutoff's middle is 570 eV in r²SCAN, 510 eV in HSE06 and 510 eV in PBEsol. Each relaxed cell was searched for lower electronic states. A strained one starts from the unstrained structure and magnetic order, so another form may come lower under strain. Dipoles come from the stress less the perfect supercell's, averaged over the defect's own symmetry. Charged formation energies have Kumagai and Oba's correction, with r²SCAN's static permittivity and its slope in the strain. Their dipoles take the band edge's own slope, in place of the program's estimated offset. A barrier is a plain difference of energies.", "known_error": "This kind missed its check against measurements. The main methods missed five measured migration volumes, all small, by 93% of their mean size on average. Only one was in a host with a gap, germanium, where r²SCAN has the right sign but over twice the size. No saddle's anisotropy was checked. A migration volume can depend on the supercell's size, mostly in oxides and Ge. In r²SCAN a larger supercell changed 13 of 77 migration volumes by over 10% and 0.5 Å³, with a median of 19% among those. Ten of them were among the 32 in oxides, and two among the five in Ge.", "definitions": "Strain and stress are positive in tension. The conventional cell's a lies along x and its b in the plane of x and y, and tensors are listed as xx, yy, zz, yz, xz and xy. The elastic dipole is minus the formation energy's slope in the strain, with the atoms' chemical potentials fixed. The relaxation volume is that energy's slope in the pressure, where 1 Å³ is 6.24 meV/GPa. It's the crystal's change of volume at a fixed number of sites. An atom's listed neighbours are only its nearest, and may leave out bonds that are over about a tenth longer. A charged defect's values depend on where its electrons go, and have the Fermi level tied to the valence band's top unless they name the conduction band. Where a strain splits either edge, dipoles and slopes take its mean. The barrier is the saddle's energy over the lowest form's, which needn't lie beside it, and leaves out the defect's formation. The migration dipole is the saddle's less the mean over the lowest form's orientations, and a positive migration volume means that pressure raises the barrier. Under biaxial strain the crystal is a film on the named plane with a free face, and under uniaxial stress a bar along the named direction with free sides, both by linear elasticity.", "notes": ["The search for this path had a higher r²SCAN barrier in a larger supercell, so the barrier here, and any rate from it, probably depends on the cell's size.", "Another form lay within 0.15 eV of the lowest, and could fall below it under strain.", "This charge needn't be the stable one at a given Fermi level.", "Without strain, one such path runs only along one line, or any equivalent one, and the search found none as low that spreads further."], "host_crystal": {"space_group": "I4_1/amd", "a_b_c_Å": {"r²SCAN": [6.581, 6.581, 5.971], "HSE06": [6.591, 6.591, 5.958], "PBEsol": [6.582, 6.582, 5.965]}, "volume_per_atom_Å3": {"r²SCAN": 10.78, "HSE06": 10.78, "PBEsol": 10.77}, "bulk_modulus_GPa": {"r²SCAN": 235, "HSE06": 231, "PBEsol": 226}, "elastic_constants_in_r²SCAN_GPa": {"C11": 448, "C12": 69, "C13": 156, "C33": 501, "C44": 117, "C66": 53}, "band_gap_eV": {"r²SCAN": 5.99, "HSE06": 7.24, "PBEsol": 5.37}, "gap_under_pressure_meV_per_GPa": {"r²SCAN": 24.8, "HSE06": 24.6, "PBEsol": 22.8}}, "lowest_form": {"charge": 3, "net_spin_μB": 0, "structure_in_r²SCAN": {"point_group_within_0.1_Å": "2", "in_words": "One In lies between the sites, with 2 O at 1.92 Å and 2 O at 2.21 Å. One Si lies between the sites, with 4 O at 1.59 to 1.69 Å. A site of Si, which in the perfect crystal has 4 neighbours at a mean 1.62 Å, is empty, with 2 O at 1.69 Å and 2 O at 1.95 to 1.96 Å from its middle. The host's other largest moves are O by 0.45 Å, O by 0.45 Å, O by 0.41 Å and O by 0.41 Å.", "nearest_atoms_Å": ["Si -1.18 1.19 0.00", "In 1.06 -1.08 0.01", "O -1.14 0.06 1.11", "O -0.05 1.15 -1.13", "O -2.78 1.11 -0.52", "O -1.11 2.79 0.51", "O -0.20 -1.47 -1.38", "O 1.46 0.21 1.36", "O 1.28 -3.24 0.41", "O 3.22 -1.28 -0.42"]}, "Bader_charges_and_volumes_in_r²SCAN": "In +1.91 e and 11.8 Å³; Si +3.31 e and 2.7 Å³; the perfect host's Hf +2.81 e and 9.4 Å³; the perfect host's O -1.53 e and 13.1 Å³; the perfect host's Si +3.32 e and 2.8 Å³", "elastic_dipole_eV": {"r²SCAN": [23.9, 23.9, 35.0, 3.4, 3.4, 3.2], "HSE06": [23.9, 23.9, 35.9, 3.3, 3.3, 3.0], "PBEsol": [22.3, 22.3, 32.7, 3.0, 3.0, 3.2]}, "relaxation_volume_Å3": {"r²SCAN": 18.0, "HSE06": 18.4, "PBEsol": 17.4}, "relaxation_volume_with_the_Fermi_level_at_the_conduction_band_Å3": {"r²SCAN": 30.0, "HSE06": 30.2, "PBEsol": 28.4}}, "saddle": {"charge": 3, "net_spin_μB": 0, "structure_in_r²SCAN": {"point_group_within_0.1_Å": "2", "in_words": "One In lies between the sites, with 4 O at 2.02 to 2.06 Å, 2 O at 2.40 to 2.41 Å, 1 Si at 2.61 Å and 1 Hf at 2.77 Å. The host's other largest moves are Hf by 0.40 Å and Si by 0.32 Å.", "nearest_atoms_Å": ["In 0.00 0.00 0.00", "O 0.47 1.91 0.46", "O -1.91 -0.46 -0.45", "O 1.77 -0.47 -0.95", "O 0.46 -1.76 0.97", "O -0.47 1.55 -1.77", "O -1.54 0.46 1.79", "Si 1.84 -1.85 0.01", "Hf -1.95 1.96 0.01"]}, "Bader_charges_and_volumes_in_r²SCAN": "In +1.88 e and 10.6 Å³", "elastic_dipole_eV": {"r²SCAN": [29.7, 29.7, 14.0, 1.6, 1.6, 0.8], "HSE06": [29.7, 29.7, 14.3, 1.5, 1.5, 0.9], "PBEsol": [27.6, 27.6, 14.1, 1.6, 1.6, 0.6]}, "relaxation_volume_Å3": {"r²SCAN": 17.8, "HSE06": 18.3, "PBEsol": 17.4}, "relaxation_volume_with_the_Fermi_level_at_the_conduction_band_Å3": {"r²SCAN": 29.7, "HSE06": 30.1, "PBEsol": 28.4}}, "hop": {"largest_moves_between_its_ends": "In by (0.1, 0.1, 1.5) Å", "barrier_eV": {"r²SCAN": 0.28, "HSE06": 0.31, "PBEsol": 0.27}, "migration_dipole_eV": {"r²SCAN": [5.6, 5.6, -21.1, 1.6, 1.6, 0.8], "HSE06": [5.8, 5.8, -21.7, 1.5, 1.5, 0.9], "PBEsol": [5.3, 5.3, -18.7, 1.6, 1.6, 0.6]}, "migration_volume_Å3": {"r²SCAN": -0.3, "HSE06": -0.1, "PBEsol": -0.1}, "slopes_of_the_barrier": {"meV_per_%_of_biaxial_strain": {"(0 0 1)": {"r²SCAN": -244, "HSE06": -248, "PBEsol": -222}}, "meV_per_%_of_strain_under_uniaxial_stress": {"[1 0 0]": {"r²SCAN": -116, "HSE06": -118, "PBEsol": -105}}}, "classical_rates_with_an_assumed_prefactor_of_1e13_per_s": {"at_400_°C": {"log10_of_hops_per_s": {"r²SCAN": 10.9, "HSE06": 10.7, "PBEsol": 11.0}, "factor_at_1_GPa_of_pressure": {"r²SCAN": 1.0, "HSE06": 1.0, "PBEsol": 1.0}, "range_of_the_methods_in_decades": 0.3}}}, "agreement_of_the_methods": "Each of the defect's volumes and slopes has 3 methods. Of the 6 that aren't close to zero, they agree on every sign, and their range is a median 6% of the largest size.", "series_in_r²SCAN": {"hydrostatic_pressure": {"volume_change_%": [-1.5, 0.0, 1.5], "pressure_GPa": [3.67, 0.0, -3.39], "lowest_form": {"mean_distance_from_In_to_its_2_nearest_O_Å": [1.913, 1.916, 1.919]}, "saddle": {"mean_distance_from_In_to_its_4_nearest_O_Å": [2.036, 2.04, 2.044]}, "barrier_eV": [0.274, 0.28, 0.288]}, "biaxial_strain_on_(0 0 1)": {"strain_%": [-2.0, -1.0, 0.0, 1.0, 2.0], "stress_GPa": [-9.27, -4.41, 0.0, 3.98, 7.53], "volume_change_per_unit_strain": 1.38, "lowest_form": {"mean_distance_from_In_to_its_2_nearest_O_Å": [1.911, 1.912, 1.916, 1.921, 1.927]}, "saddle": {"mean_distance_from_In_to_its_4_nearest_O_Å": [2.027, 2.033, 2.04, 2.048, 2.06]}, "barrier_eV": [0.736, 0.515, 0.28, 0.026, null], "notes": ["Where the barrier is null for no other reason, the saddle's structure has come level with the lowest form or below it, so the hop has changed."]}, "uniaxial_stress_along_[1 0 0]": {"strain_%": [-1.0, 0.0, 1.0], "stress_GPa": [-4.13, 0.0, 3.83], "volume_change_per_unit_strain": 0.65, "lowest_form": {"mean_distance_from_In_to_its_2_nearest_O_Å": [1.917, 1.916, 1.919]}, "saddle": {"mean_distance_from_In_to_its_4_nearest_O_Å": [2.037, 2.04, 2.044]}, "barrier_eV": [0.394, 0.28, 0.158]}}, "run_times": ["r²SCAN relaxation and search for lower states of the perfect supercell, in the DFT code (180 atoms): 201 s on 16 vCPUs (AMD EPYC).", "r²SCAN relaxation and search for lower states, in the DFT code (181 atoms): 208 s on 16 vCPUs (AMD EPYC).", "r²SCAN relaxations and searches for lower states under strain of the perfect supercell, in the DFT code, 3 runs (180 atoms): 239 to 641 s each on 16 vCPUs (AMD EPYC).", "r²SCAN relaxations and searches for lower states under strain, in the DFT code (181 atoms): 1,412 s on 16 vCPUs (AMD EPYC).", "r²SCAN saddle search and search for lower states, in the DFT code (181 atoms): 2,116 s on 16 vCPUs (Intel Xeon).", "r²SCAN saddle searches and searches for lower states under strain, in the DFT code (181 atoms): 1,672 s on 16 vCPUs (AMD EPYC).", "HSE06 relaxation and search for lower states of the perfect supercell, in the DFT code (180 atoms): 38 s on one H200.", "HSE06 relaxation and search for lower states, in the DFT code (181 atoms): 51 s on one H100.", "HSE06 saddle search and search for lower states, in the DFT code (181 atoms): 49 s on one H100.", "PBEsol relaxation and search for lower states of the perfect supercell, in the DFT code (180 atoms): 111 s on 8 vCPUs (AMD EPYC).", "PBEsol relaxation and search for lower states, in the DFT code (181 atoms): 123 s on 8 vCPUs (AMD EPYC).", "PBEsol saddle search and search for lower states, in the DFT code (181 atoms): 259 s on 8 vCPUs (AMD EPYC)."]}